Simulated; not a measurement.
{"formula": "BaCuSi2O6", "space_group": "I4_1/acd", "property": "electric field gradients and quadrupole couplings", "method": {"name": "r²SCAN+U (U = 3 eV on Cu)", "program": "dft", "known_error": "In our tests on 74 crystals, none a known magnet or with a U, 83 quadrupole couplings lay typically 10% from the measured ones, but small ones can be far off, and in four salts with nearly degenerate d orbitals Fe's Mössbauer splittings were mostly 1.6 to 3 times too large."}, "notes": ["The gradients are for atoms at rest. Vzz is the tensor's principal value of largest size. A coupling is the size of eQVzz/h, for the isotope's tabulated quadrupole moment Q (Stone, IAEA, INDC(NDS)-0833, 2021). A site's number counts its element's sites in the structure's order.", "The gradients are those of the magnetic state, whose order, uneven filling of the orbitals or slight distortion can give a site a gradient or an asymmetry that the structure's symmetry forbids. Where it makes a site's atoms differ, the largest is given. An NQR line leaves out the hyperfine field of that order, which would split it.", "The remaining notes are on the crystal's structure and ground state.", "In our tests on ten oxides and oxychlorides of divalent Cu, the gap in r²SCAN with a U missed measured ones by 0.4 eV on average, and was from 1.0 too narrow to 0.4 too wide.", "r²SCAN+U can choose the wrong magnetic order, or give one to a crystal that really has none."], "caution": "Some of these results are doubtful; see the notes after them.", "structure": {"origin_choice": 2, "cell": {"a": 9.977, "c": 22.537}, "sites": [["Ba", "16e", 0.2364, 0, 0.25], ["Cu", "16d", 0, 0.25, 0.0655], ["Si", "32g", 0.0014, 0.026, 0.8746], ["O", "32g", 0.0329, 0.0591, 0.0667], ["O", "32g", 0.0352, 0.0578, 0.6846], ["O", "32g", 0.1267, 0.1223, 0.3576]], "relaxed_in": "r²SCAN+U (U = 3 eV on Cu)", "starting_structure": "a measured one from the Crystallography Open Database"}, "values": {"sites": {"Ba": {"Vzz_1e21_V_per_m2": -7.76, "asymmetry": 0.38, "isotope": "137Ba", "quadrupole_coupling_size_MHz": 44.3, "highest_NQR_line_MHz": 22.6}, "Cu": {"Vzz_1e21_V_per_m2": -5.62, "asymmetry": 0.12, "Vzz_axis": "along c", "isotope": "63Cu", "quadrupole_coupling_size_MHz": 29.9, "highest_NQR_line_MHz": 15.0}, "Si": {"Vzz_1e21_V_per_m2": -2.81, "asymmetry": 0.78}, "O1": {"Vzz_1e21_V_per_m2": 5.96, "asymmetry": 0.92, "isotope": "17O", "quadrupole_coupling_size_MHz": 3.69, "highest_NQR_line_MHz": 0.989}, "O2": {"Vzz_1e21_V_per_m2": 5.74, "asymmetry": 0.95, "isotope": "17O", "quadrupole_coupling_size_MHz": 3.56, "highest_NQR_line_MHz": 0.948}, "O3": {"Vzz_1e21_V_per_m2": 8.1, "asymmetry": 0.2, "isotope": "17O", "quadrupole_coupling_size_MHz": 5.01, "highest_NQR_line_MHz": 1.49}}}, "ground_state": {"method": "r²SCAN+U", "program": "dft", "energy_above_hull_meV_per_atom": 0, "magnetic_order": "antiferromagnetic"}, "notes_on_the_results": {"notes": ["By Löwdin's projections, Cu's d orbitals hold 9.27 electrons, and dxy + dx²−y² − (dxz + dyz)/2 − dz² is −0.61, with z along the axis of Vzz. These counts move charge from anions to cations, so they compare only between sites with like neighbours, and to about 0.03 electron. A positive imbalance makes Vzz more positive, but uneven p orbitals, which aren't counted, often outweigh it.", "Where the asymmetry is near 1, Vzz's sign and axis say little.", "The remaining notes are on the crystal's structure and ground state.", "In rougher runs, whose k-points may differ, another magnetic order lies only 1.7 meV per Cu above the one that is given, and has a gap in r²SCAN+U that is about 0.3 eV narrower.", "The electrons with a U may settle in several states, and this is the lowest that a search found in this cell."]}, "run_times": {"this_property": ["r²SCAN+U single point with electric field gradients (80 atoms, 32 k-points, spin-polarised): 2.8 min on 16 vCPUs (AMD EPYC).", "r²SCAN+U single point (80 atoms, 32 k-points, spin-polarised): 3.5 min on 16 vCPUs (AMD EPYC).", "Together these used 99 vCPU-minutes."]}}